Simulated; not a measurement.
{"formula": "GdCu4In", "space_group": "F-43m", "property": "Mössbauer parameters", "of": {"nucleus": "155Gd"}, "method": {"name": "r²SCAN", "program": "dft", "known_error": "In our tests its isomer shifts missed 17 measured ones by 0.02 mm/s on average, of a range of 0.7."}, "notes": ["The parameters are for atoms at rest. Velocities are for the γ ray of 86.5 keV. The coupling is eQVzz, for the ground level's tabulated quadrupole moment Q of +1270 mb (Stone, IAEA, INDC(NDS)-0833, 2021).", "The isomer shift is against a source in SmPd₃, from the density at the nucleus by a straight line that is fitted to the measured shifts of 17 sites. Thirteen of those sites are in closely related silicides, and none is in an oxide. In our tests on three metals, Vzz was 0.4 to 1.6 times the measured one.", "Spin–orbit coupling is left out, which can move the gradients at and beside Gd and In. In our tests it moved some heavy elements' by next to nothing, and Bi's in Bi₂Se₃ by over half.", "The gradients are those of the magnetic state, whose order, uneven filling of the orbitals or slight distortion can give a site a gradient or an asymmetry that the structure's symmetry forbids.", "The remaining notes are on the crystal's structure and ground state.", "r²SCAN can choose the wrong magnetic order in a metal."], "caution": "Some of these results are doubtful; see the notes after them.", "structure": {"cell": {"a": 7.206}, "sites": [["Gd", "4a", 0, 0, 0], ["Cu", "16e", 0.6244, 0.6244, 0.6244], ["In", "4c", 0.25, 0.25, 0.25]], "relaxed_in": "r²SCAN", "starting_structure": "a calculated one from the Materials Project"}, "values": {"sites": {"Gd": {"isomer_shift_mm_per_s": 0.3, "quadrupole_coupling_mm_per_s": -0.01}}}, "ground_state": {"method": "r²SCAN", "program": "dft", "energy_above_hull_meV_per_atom": 0, "magnetic_order": "antiferromagnetic"}, "notes_on_the_results": {"notes": ["At Gd, a coarser mesh of k-points changes the quadrupole coupling by 0.01 mm/s.", "So its gradient, in 10²¹ V/m², isn't given as a value: Vzz = −0.029 along ⟨100⟩ and η = 0.", "No hyperfine field is given, since in our tests at Eu and Gd its contact part was 3 to 8 times the whole measured field.", "The structure's symmetry would allow no gradient at Gd, but the magnetic order, or a distortion too slight to be shown, breaks that symmetry."]}, "run_times": {"this_property": ["r²SCAN single point with electric field gradients, 2 runs (24 atoms, spin-polarised): 3.0 min (245 k-points) and 4.6 min (600 k-points) on 16 vCPUs (AMD EPYC)."]}}